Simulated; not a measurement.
{"formula": "K2SnF6·H2O", "space_group": "Fddd", "property": "Bader charges", "method": {"name": "r²SCAN, with Bader's analysis of the density", "program": "our DFT code", "known_error": "In our tests on over 100 crystals, our DFT code's and VASP's mean charges of an element differed by 0.01 e in the median, and by about 0.3 e at most, in perchlorates, where our DFT code's match a calculation with all the electrons."}, "notes": ["A Bader charge is not an oxidation state: in a salt it's usually smaller, and in an alloy it also counts how the atoms share the space.", "Our own script averages the atoms' charges, and gives any maximum of the density on a bond between two like atoms of a non-metal or metalloid to those atoms.", "The values leave out spin–orbit coupling.", "The remaining notes are on the crystal's structure and ground state.", "A real form can lie above another if it is made at high pressure or temperature. DFT can also misrank two forms, as r²SCAN puts rutile above anatase, and hcp Co above bcc.", "The gap of a halide in r²SCAN is typically 25 to 35% too narrow, by our tests."], "values": {"mean_charges_e": {"K": 0.91, "Sn": 2.82, "O": -1.17, "H": 0.58, "F": -0.78}, "mean_basin_volumes_Å3": {"K": 19.5, "Sn": 9.3, "O": 22.0, "H": 2.4, "F": 16.8}}, "structure": {"origin_choice": 2, "cell": {"a": 12.348, "b": 13.267, "c": 17.606}, "sites": [["K", "16e", 0.3425, 0.125, 0.125], ["K", "16g", 0.125, 0.125, 0.4989], ["Sn", "16f", 0.125, 0.4053, 0.125], ["O", "16g", 0.125, 0.125, 0.0273], ["H", "32h", 0.12, 0.0668, 0.0599], ["F", "32h", 0.0166, 0.296, 0.1267], ["F", "32h", 0.0158, 0.0125, 0.6368], ["F", "32h", 0.0983, 0.3358, 0.7357]], "relaxed_in": "r²SCAN", "starting_structure": "a calculated one from the Materials Project"}, "ground_state": {"method": "r²SCAN", "program": "our DFT code", "energy_above_hull_meV_per_atom": 42, "magnetic_order": "none"}, "notes_on_the_results": {"notes": ["The basins leave out 3% of the cell, where the density is under 0.001 electrons per bohr³.", "The remaining notes are on the crystal's structure and ground state.", "Another structure of this formula, one from the Materials Project in space group C2/c, lies 34 meV per atom below the crystal."]}, "run_times": {"this_property": ["Our DFT code, r²SCAN single point with Bader charges (48 atoms, 4×4×4 k-mesh): 21 s on 16 vCPUs (AMD EPYC)."]}}